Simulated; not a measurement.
{"formula": "Co2FeGa", "space_group": "Fm-3m", "property": "relaxed structure and ground state", "method": {"name": "OFR2", "program": "VASP 6.6.1", "in_general": "The crystal is relaxed with density functional theory in VASP, a plane-wave PAW code, using OFR2, a meta-GGA functional that takes the density's Laplacian in place of the orbitals' kinetic energy, with spin. DFT starts from a learned potential's guess (PET-MAD or PET-OMat) where that lies near the starting structure, and from the starting structure too where the guess goes far. A few collinear magnetic orders are tried wherever a moment survives, and the relaxation keeps the starting symmetry unless such an order lowers it. All this is at 0 K, for perfectly ordered crystals, without zero-point energy, spin–orbit coupling, a Hubbard U or long-range dispersion forces. VASP gives the energies, forces and stresses, and our own optimiser moves the atoms and the cell, with the stress corrected for the finite cutoff. In our tests 14 of 17 magnets with up to four atoms gave a result, for 4 to 38 core-hours each, and most larger ones hadn't after three hours on 16 CPUs. Its stress missed its energy's slope by enough to move the volumes of elemental H, Mn and Fe by 4 to 5%, and its forces on Zr were noisy by up to 0.08 eV/Å. Two elements that it doesn't take here converged in it to energies that seem too low by over 0.1 eV per atom, and a compound could do the same.", "caveats": ["In our tests this functional took one or more elements, which it isn't run on, to energies that seem too low by over 0.1 eV per atom. A compound could do the same."]}, "values": {"volume_Å3_per_atom": 11.23, "density_g_per_cm3": 9.0, "formation_energy_eV_per_atom": -0.256, "band_gap_eV": 0.0, "magnetic_order": "ferromagnetic", "net_spin_moment_μB_per_formula_unit": 5.02, "largest_atomic_spin_moment_μB": 2.79}, "structure": {"cell": {"a": 5.644}, "sites": [["Co", "8c", 0.25, 0.25, 0.25], ["Fe", "4a", 0, 0, 0], ["Ga", "4b", 0.5, 0.5, 0.5]], "relaxed_in": "OFR2", "starting_structure": "a measured one from the Crystallography Open Database", "before_relaxation": {"space_group": "Fm-3m", "cell": {"a": 5.737}, "sites": [["Co", "8c", 0.25, 0.25, 0.25], ["Fe", "4a", 0, 0, 0], ["Ga", "4b", 0.5, 0.5, 0.5]]}}, "measured": ["Measured at an unlisted temperature: a = 5.737 Å (Buschow et al., Journal of Magnetism and Magnetic Materials 38, 1, 1983; COD 1524168). The relaxed volume is 4.8% smaller."], "notes_on_the_results": {"notes": ["Relaxed Co₂FeGa: space group Fm-3m, 4 atoms in the primitive cell, 11.23 Å³ per atom, 9.00 g/cm³", "Neighbours: Co has 4 Ga at 2.44 Å, 4 Fe at 2.44 Å and 6 Co at 2.82 Å. Fe has 8 Co at 2.44 Å and 6 Ga at 2.82 Å. Ga has 8 Co at 2.44 Å and 6 Fe at 2.82 Å. The shortest Fe–Fe distance is 3.99 Å and Ga–Ga 3.99 Å.", "Formation energy: −0.256 eV per atom, from ferromagnetic hcp Co (space group P6_3/mmc), ferromagnetic bcc Fe (space group Im-3m) and α-Ga (space group Cmce).", "Magnetism: ferromagnetic, with a net moment of 5.02 μB per formula unit (μ₀M = 1.301 T). The moments within atomic spheres, whose radii are about 0.4 of each atom's shortest bond and so grow with it, are Co 1.24, Fe 2.79, Ga −0.04 μB.", "This is the lowest state found from nine collinear starts. On the structure relaxed from parallel spins, rougher runs with fewer k-points give the states these energies in meV per Co or Fe atom, by the share of pairs that are opposed: parallel, 0; 1/4 of Co–Fe at 2.44 Å and 1/3 of Co–Co at 2.82 Å, +137; 1/4 of Co–Fe at 2.44 Å and half of Co–Co at 2.82 Å, +157. With each relaxed and with the full k-points, the best other state of short period lies 153 meV per Co or Fe atom higher. An order that turns over less often, as with two layers up and two down, or unevenly, as with one spin in four, lies closer to parallel spins, at +137 meV per Co or Fe atom in the rougher runs, but isn't counted as the best other state. The list leaves out further states, from +197 up.", "Band gap (OFR2): none, so it is a metal. Its electrons could fill whole bands, but these overlap the next by at least 1.88 eV. The density of states at the Fermi level, averaged over about 0.1 eV, is 0.24 per eV per atom. Its spin polarisation is 74%, in favour of the majority spin. It is on the verge of being a half-metal, and isn't counted as one: the minority spin has a gap of 0.42 eV, with the Fermi level within 0.05 eV of its lower edge."]}, "run_times": {"this_calculation": ["VASP, OFR2 single point, 9 runs (light settings): from 70 s (4 atoms, 8×8×8 k-mesh) to 8.2 min (8 atoms, 256 k-points, spin-polarised) on 4 vCPUs (AMD EPYC), summing to 31 min.", "VASP, OFR2 single point, 2 runs (spin-polarised): 10 min (8 atoms, 500 k-points) and 11 min (16 atoms, 128 k-points, light settings) on 16 vCPUs (AMD EPYC).", "The learned potential PET-OMat, finite-difference Hessian to precondition DFT's relaxation, 3 runs: from 7 s (4 atoms) to 11 s (8 atoms) on 4 vCPUs (Intel Xeon), summing to 26 s.", "VASP, OFR2 relaxation, 3 runs (spin-polarised): from 3.8 min (4 atoms, 432 k-points, 3 steps) to 17 min (8 atoms, 256 k-points, 4 steps) on 16 vCPUs (AMD EPYC), summing to 28 min.", "VASP, OFR2 single point with band energies (4 atoms, 13×13×13 k-mesh, bands at 108 k-points, spin-polarised): 4.2 min on 16 vCPUs (AMD EPYC).", "Together these used 16 vCPU-hours."]}}